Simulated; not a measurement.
{"series": "TiCl4* → TiCl3* + Cl* on γ-TiAl(110)", "what_changes": "the layer that covers the face", "about": "These values are gathered from the members' own records, and the series may have further members that aren't given here. A pair of members is compared in the methods that have both. The methods disagree on it if two put it in opposite orders, each by more than any stated margin, and it's otherwise too close to tell if one is within that margin. Signs are counted likewise. A percentage is null where the mean size is within the margin. Agreement between methods doesn't show that they're right.", "quantities": [{"quantity": "the top above the free molecule, in eV", "methods_and_checks": ["Plane-wave PAW DFT. rev-vdW-DF2 made the structures and vibrations, from starts that learned potentials proposed, and r²SCAN+rVV10, optB88-vdW and RPBE are single points on those structures. optB88-vdW is close kin to rev-vdW-DF2, so their agreement shows little. RPBE has no dispersion, so it binds large fragments too weakly, to the slab and to each other. A star marks what is adsorbed. Energies are electronic, with no zero-point energy unless they say so. PET-MAD ran with D3 dispersion. A covered cell keeps its whole layer, and no barrier to getting through that is counted. Against 15 barriers of small molecules on Ru, Rh, Ir and NiAl, derived from measurements (three are those of functionals that match molecular beams, one of them RPBE), the mean absolute error was 0.41 eV (46% of the mean size) in rev-vdW-DF2, 0.50 (55%) in r²SCAN+rVV10, 0.35 (39%) in optB88-vdW and 0.16 (18%) in RPBE. On average rev-vdW-DF2 put the 7 from the gas 0.56 eV (77%) too low, the 5 splittings on the surface 0.29 eV (31%) too low and the 3 recombinations 0.28 eV (22%) too high. In rev-vdW-DF2, 29 differences between them of over 0.2 eV (0.87 on average) were 58% off, and 86% had the right sign. So rev-vdW-DF2 missed our pass mark (0.2 eV and 25%, with differences under 50% off and 85% right in sign). RPBE met it. Trends between faces are barely tested. No measured case had a halogen, a precursor or a large ligand, or was on Mo or a silicide. That check is of clean faces. Among spectators only two values were checked, water's binding among O on Ru and CO's barrier to burning among O on Rh (with 0.44 of a layer, against the measured 0.5), and the mean absolute error was 0.18 eV (20% of the mean size) in rev-vdW-DF2, 0.33 (37%) in r²SCAN+rVV10, 0.18 (21%) in optB88-vdW and 0.27 (30%) in RPBE. These are too few for a pass."], "members": [{"member": "none", "rev-vdW-DF2": -1.87, "r²SCAN+rVV10": -1.97, "optB88-vdW": -1.93, "RPBE": -0.81}, {"member": "CH3CH(CH2)CH3*, 5 in the cell, or 3.7 a nm² (CH3CH(CH2)CH3 is isobutyl, C4H9)", "note": "Its own record lists doubts. ", "rev-vdW-DF2": -0.33, "r²SCAN+rVV10": -0.34, "optB88-vdW": -0.55, "RPBE": 1.85}, {"member": "C2H5*, 9 in the cell, or 6.6 a nm²", "note": "Its own record lists doubts. ", "rev-vdW-DF2": 1.2, "optB88-vdW": 1.05, "RPBE": 2.64}, {"member": "Cl*, 12 in the cell, or 8.8 a nm²", "note": "On the lowest proposed path DFT couldn't converge this step's saddle, so the barrier is only an estimate, which may be too high or too low. Its own record lists doubts. ", "rev-vdW-DF2": 1.94, "r²SCAN+rVV10": 1.9, "optB88-vdW": 2.21, "RPBE": 4.75}, {"member": "H*, 12 in the cell, or 8.8 a nm²", "note": "Its own record lists doubts.", "rev-vdW-DF2": -1.93, "r²SCAN+rVV10": -2.05, "optB88-vdW": -2.08, "RPBE": -1.01}, {"member": "Al*, 24 in the cell, or 17.5 a nm²", "note": "Its own record lists doubts.", "rev-vdW-DF2": -1.3, "r²SCAN+rVV10": -1.5, "optB88-vdW": -1.33, "RPBE": -0.07}, {"member": "Ti*, 26 in the cell, or 19.0 a nm²", "note": "Its own record lists doubts. ", "r²SCAN+rVV10": -6.64, "optB88-vdW": -6.17, "RPBE": -4.42}]}]}